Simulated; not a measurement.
{"formula": "LaSeF", "space_group": "P6_3/mmc", "property": "point defect", "of": {"defect": "F on Se's site"}, "method": {"name": "HSE06 supercell at one k-point, with the atoms held where r²SCAN left them after a search in PBEsol, and corrected for its size", "program": "VASP 6.6.1, with our DFT code for the band gap and the permittivities, and pydefect 0.10.1 for the correction", "known_error": "This sort of defect wasn't checked systematically, but donors' levels deeper than 0.1 eV were 0.3 eV from measured ones on average, and anion vacancies' 0.5 eV."}, "notes": ["Charges from +1 to −1 were calculated, in a supercell of 48 atoms whose images lie 11.0 Å apart. There, at one mean-value k-point, away from Γ, VASP relaxed ten defect structures with PBEsol, and then, with r²SCAN, the best at each charge that the defect held. A relaxation stops, often at its first step in the second functional, once it is predicted to gain under 4 meV more in the first or 8 meV in the second, and that gain is counted. One that runs out of steps may have up to 50 meV left. The size correction (after Kumagai and Oba) uses a static permittivity of 18 to 21 by axis.", "Only the nearest neighbours are listed, so longer bonds may be left out.", "The remaining notes are on the crystal's structure and ground state.", "The gap in r²SCAN is typically 20 to 30% too narrow, by our tests."], "caution": "Some of these results are doubtful; see the notes after them.", "structure": {"cell": {"a": 4.223, "c": 8.247}, "sites": [["La", "2c", "1/3", "2/3", 0.25], ["Se", "2a", 0, 0, 0], ["F", "2d", "1/3", "2/3", 0.75]], "relaxed_in": "r²SCAN", "starting_structure": "a calculated one from the Materials Project"}, "values": {"host_band_gap_eV": 2.63, "stable_charges": [1, 0], "transition_levels": [{"charges": "+1/0", "above_valence_band_eV": 2.61, "below_conduction_band_eV": 0.02, "kind": "shallow donor"}]}, "ground_state": {"method": "r²SCAN", "program": "our DFT code", "energy_above_hull_meV_per_atom": 0, "magnetic_order": "none"}, "notes_on_the_results": {"notes": ["VASP then ran HSE06 on two of the defect's structures and on the perfect cell, with the atoms held. Those are the states that were stable in r²SCAN or might become so, and the hybrid hasn't tested any other charge. The valence-band top is the perfect cell's highest level, moved by r²SCAN's step from its k-point to the true top, and the gap of 2.6 eV is HSE06's by our DFT code.", "As the Fermi level rises through the gap, the defect's charge goes from +1 to 0. (+1/0) is shallow: no deeper state of its electron was found, and a hydrogen-like model with a calculated band mass of 0.45 free-electron masses binds it by roughly 0.018 eV. No negative state was found to be stable in the gap.", "Counting from the valence-band top, the study from r²SCAN's energies, in the same gap, has (+1/0) shallow, about 0.018 eV from the conduction-band bottom by a hydrogen-like model.", "At a charge of +1, it has 3 La at 2.51 to 3.35 Å and 4 F at 2.67 to 3.09 Å, where Se had 6 La at 3.19 Å and 6 F at 3.19 Å (of which 3 La are now 3.44 to 3.99 Å away and 2 F are now 3.52 Å away), and lies 0.9 Å off the site.", "In HSE06 some of the charge is in a band at a charge of 0, so that state is left out.", "Much of the conduction-band bottom lies on La, whose 4f levels r²SCAN misplaces, so the defect's levels are less sure than usual. At a charge of −1 the extra electrons spread widely from each of the search's usual starting structures that settled in PBEsol, whose conduction band lies too low. So three distorted starting structures were relaxed again at a k-point where that band lies 0.34 eV higher. None gave a settled structure with those electrons localised in the gap. A DX centre isn't ruled out.", "These further numbers aren't settled. A state at a charge of 0 isn't counted, since some of the charge is in a band. If it is counted, then by HSE06's own states, at +1 and 0, (+1/0) lies 0.42 eV inside the conduction band. The energy of so spread an electron depends on the cell. At its one k-point, the perfect crystal's lowest empty level lies 0.67 eV above the conduction-band bottom, and the electron gains up to 0.13 eV by exchange with itself.", "A shallow level's depth isn't the hybrid's own, since the model takes its mass and permittivity from the study in r²SCAN. HSE06 often makes so wide a gap too narrow, by a few tenths of an eV or, in the widest, by over 2 eV, so levels may lie further from one edge or both than is given, and one just inside the true gap may be missed.", "The remaining notes are on the crystal's structure and ground state.", "Only estimates put some other structures of this formula higher, so one may still be lower. They rest partly on a stored DFT result in our DFT code's r²SCAN+D4, shifted by a fit to the scale of our DFT code's r²SCAN, and partly on structures that a learned potential relaxed, and DFT didn't."]}, "run_times": {"this_property": ["Our DFT code, r²SCAN single point (6 atoms, 108 k-points): 6 s on 4 vCPUs (AMD EPYC).", "Our DFT code, HSE06 single point (6 atoms, 108 k-points): 20 s on 16 vCPUs (AMD EPYC).", "Our DFT code, r²SCAN single point with band energies (6 atoms, 196 k-points, bands at 4 k-points): 6 s on 4 vCPUs (AMD EPYC).", "Our DFT code, r²SCAN DFPT Γ-point phonons, permittivity and Born charges with their ground state (6 atoms, 196 k-points, further k-points of its own for the field's response): 24 s on 16 vCPUs (AMD EPYC).", "pydefect, finite-size charge corrections, 17 runs: 2 to 4 s each on 4 vCPUs, summing to 41 s.", "Its runs, timed or not, include those on the perfect crystal, and the semilocal search for the defect's structures."]}}